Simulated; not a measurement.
{"formula": "Li8Zn2Ge3", "space_group": "R-3c", "property": "relaxed structure and formation energy", "method": {"name": "r²SCAN", "program": "dft", "known_error": "On alloys and other crystals with few anions or none in our tests, it missed measured formation enthalpies by 0.05 eV per atom and volumes by 1.5% on average. Its competing phases and elements may have used one too. Put on one zero, their energies agreed within 0.13 meV per atom in nine of ten, but about one magnetic run in fifty ended in another state."}, "notes": ["The hull is built from a list of measured and predicted phases of these elements, in the same method. Most of those were relaxed by a learned potential and then loosely by DFT, which in a few left the potential's cell as it was.", "The states at the Fermi level are averaged over about 0.1 eV.", "A label such as Li1 counts that element's sites, in the structure's order.", "The formation energy is relative to bcc Li, hcp Zn and diamond Ge.", "Our list of phases has no other structure of this formula, so none was compared."], "structure": {"cell": {"a": 7.485, "c": 24.273}, "sites": [["Li", "12c", 0, 0, 0.1998], ["Li", "36f", 0.0041, 0.3547, 0.1959], ["Zn", "12c", 0, 0, 0.082], ["Ge", "18e", 0.6741, 0, 0.25]], "relaxed_in": "r²SCAN", "before_relaxation": {"source": "a measured one from the Crystallography Open Database", "space_group": "R3c", "cell": {"a": 7.555, "c": 24.449}, "sites": [["Li", "6a", 0, 0, 0], ["Li", "6a", 0, 0, 0.1028], ["Li", "18b", 0.0034, 0.3485, 0.0973], ["Li", "18b", 0.0067, 0.3502, 0.9881], ["Zn", "6a", 0, 0, 0.2131], ["Zn", "6a", 0, 0, 0.3734], ["Ge", "18b", 0.0006, 0.3278, 0.5425]]}}, "values": {"formation_energy_eV_per_atom": -0.384, "energy_above_hull_meV_per_atom": 0, "cohesive_energy_eV_per_atom": 2.48, "band_gap_eV": 0.0, "states_at_fermi_level_per_eV_per_atom": 0.1, "unenhanced_sommerfeld_coefficient_mJ_per_K2_per_mol_of_atoms": 0.23, "density_g_per_cm3": 3.42, "volume_Å3_per_atom": 15.1, "magnetic_order": "none", "dimensions_of_bonding": 3, "is_polar": false, "nearest_neighbours_Å": {"Li–Li": 2.43, "Zn–Ge": 2.52}, "neighbours": {"Li1": "7 Li (1 at 2.43, 3 at 2.64 and 3 at 2.88 Å), 3 Ge at 2.73 Å and 1 Zn at 2.86 Å", "Li2": "6 Li at 2.63 to 3.04 Å, 2 Zn at 2.72 and 2.79 Å and 4 Ge (2 at 2.74, 1 at 2.84 and 1 at 2.88 Å) [distorted anticuboctahedron]", "Zn": "3 Ge at 2.52 Å and 7 Li (3 at 2.72, 3 at 2.79 and 1 at 2.86 Å)", "Ge": "2 Zn at 2.52 Å and 10 Li at 2.73 to 2.88 Å [anticuboctahedron]"}, "shortest_distances_of_other_pairs_Å": {"Zn–Zn": 3.98}, "lowest_mixture_of_other_formulas": [{"formula": "Li3ZnGe", "space_group": "Cmcm", "share_of_atoms": 0.513, "formation_energy_eV_per_atom": -0.364, "structure_is_by_analogy": true}, {"formula": "Li8Ge3", "space_group": "R-3m", "share_of_atoms": 0.282, "formation_energy_eV_per_atom": -0.388, "structure_is_by_analogy": true}, {"formula": "Li2ZnGe", "space_group": "P-3m1", "share_of_atoms": 0.205, "formation_energy_eV_per_atom": -0.386, "structure_is_from": "the Materials Project"}], "energy_above_that_mixture_meV_per_atom": -9}, "measured": ["Measured at an unlisted temperature, in space group R3c: a = 7.555 Å and c = 24.449 Å (Solid State Sciences 8, 208, 2006; COD 1528671). The relaxed volume is 2.5% smaller. The relaxed crystal is more symmetric than the measured one: its cell's shape differs by strains of up to 0.1%, and its atoms are displaced by up to 0.21 Å.", "Measured on Li8Zn2Ge3 (R3c): volume 15.49 Å³/atom (diffraction)."], "notes_on_the_results": {"notes": ["DFT reaches this structure both by itself and after a learned potential has taken the relaxation's first steps. No distortion of lower symmetry was looked for, except any that an order of spins or orbitals brings, so the crystal may be unstable against one.", "The crystal's relaxation began in space group R3c with 26 atoms in the primitive cell, and ended within 0.03 Å of the higher symmetry of space group R-3c.", "The relaxed crystal is itself among the listed phases, one from the Materials Project, and the Materials Project or the COD lists a sample in its space group.", "No moments survive from a start with parallel spins."]}, "run_times": {"relaxation_and_ground_state": ["The learned potential PET-MAD, first guess at the structure, which DFT may not use (26 atoms): 19 s on 4 vCPUs (AMD EPYC).", "r²SCAN single point, 3 runs (26 atoms): from 11 s (108 k-points, light settings) to 29 s (25 k-points, spin-polarised) on 4 vCPUs (AMD EPYC), summing to 68 s.", "r²SCAN single point (26 atoms, 108 k-points, spin-polarised, light settings): 12 s on 16 vCPUs (AMD EPYC).", "r²SCAN relaxation, 3 runs (26 atoms): from 12 s (50 k-points, 4 steps) to 26 s (100 k-points, 6 steps) on 16 vCPUs (AMD EPYC), summing to 60 s.", "r²SCAN single point with band energies (26 atoms, 128 k-points, bands at 90 k-points): 16 s on 16 vCPUs (AMD EPYC).", "Together these used 29 vCPU-minutes."]}}